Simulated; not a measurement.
{"formula": "Co4Al13", "space_group": "C2/m", "property": "plasma frequency and Fermi velocity", "method": {"name": "r²SCAN", "program": "The DFT code and BoltzTraP2 26.3.1", "known_error": "In our tests on 28 metals, its plasma frequencies missed the measured ones by 13% in the median and were mostly too high, most of all in the magnets Fe and FeSn, at 1.7 and 2.6 times the measured."}, "notes": ["BoltzTraP2 interpolated the bands from 5005 irreducible k-points. The sums over the Fermi surface are at 300 K, without spin–orbit coupling. The plasma frequency is Drude's, unscreened. All electrons are taken to have one mean free path λ, which isn't calculated. Correlations that make electrons heavier are left out.", "The remaining notes are on the crystal's structure and ground state.", "r²SCAN puts the magnetic metals Cr, Fe and Co too low in energy beside many of their compounds, so one that has been made can seem unstable, most of all where that element is among its competing phases."], "structure": {"cell": {"a": 15.029, "b": 8.127, "c": 12.293, "beta": 107.75}, "sites": [["Co", "4i", 0.0997, 0, 0.5179], ["Co", "4i", 0.102, 0, 0.8752], ["Co", "4i", 0.4092, 0, 0.5158], ["Co", "4i", 0.4169, 0, 0.1152], ["Co", "8j", 0.1775, 0.2771, 0.2212], ["Al", "2a", 0, 0, 0], ["Al", "4h", 0, 0.2502, 0.5], ["Al", "4i", 0.0252, 0, 0.6699], ["Al", "4i", 0.1683, 0, 0.2135], ["Al", "4i", 0.2094, 0, 0.7335], ["Al", "4i", 0.2558, 0, 0.524], ["Al", "4i", 0.2621, 0, 0.9775], ["Al", "4i", 0.4043, 0, 0.7106], ["Al", "4i", 0.4224, 0, 0.9181], ["Al", "4i", 0.4354, 0, 0.3267], ["Al", "8j", 0.0076, 0.2321, 0.1716], ["Al", "8j", 0.1299, 0.2134, 0.3901], ["Al", "8j", 0.1375, 0.2182, 0.0218], ["Al", "8j", 0.178, 0.2793, 0.832], ["Al", "8j", 0.1847, 0.2792, 0.6129]], "relaxed_in": "r²SCAN", "starting_structure": "a calculated one from the Alexandria database"}, "values": {"plasma_frequency_eV": 2.24, "rms_fermi_velocity_1e5_m_per_s": 2.89, "resistivity_times_mean_free_path_1e-16_ohm_m2": 31.0, "lowest_plasma_frequency_eV": 1.91, "highest_plasma_frequency_eV": 2.62, "resistivity_times_mean_free_path_along_best_axis_1e-16_ohm_m2": 25.6, "resistivity_times_mean_free_path_along_worst_axis_1e-16_ohm_m2": 39.3}, "ground_state": {"method": "r²SCAN", "program": "dft", "energy_above_hull_meV_per_atom": 5, "magnetic_order": "none"}, "notes_on_the_results": {"notes": ["The plasma frequency is 2.62 eV along b, 2.14 at 8° from c and 1.91 at 8° from the normal to the bc plane, with a root mean square of 2.24. On their own k-mesh, these sums have 0.32 states per eV and atom at the Fermi level.", "The resistivity times λ is 25.6 × 10⁻¹⁶ Ω m² along b, 31.0 at 6° from c and 39.3 at 6° from the normal to the bc plane, with a harmonic mean of 31.0."]}, "run_times": {"this_property": ["r²SCAN single point with band energies, 25 runs (51 atoms, 72 k-points): from 29 s (bands at 35 k-points) to 2.2 min (bands at 455 k-points) on 16 vCPUs (AMD EPYC), summing to 44 min.", "BoltzTraP2, band interpolation and Boltzmann transport, 5 runs (51 atoms, 12 bands): from 3 s (35 irreducible k-points) to 19 s (1,691 irreducible k-points) on 4 vCPUs (AMD EPYC), summing to 35 s.", "BoltzTraP2, band interpolation and Boltzmann transport (51 atoms, 12 bands, 5,005 irreducible k-points): 79 s on 32 vCPUs (AMD EPYC).", "Together these used 13 vCPU-hours."]}}